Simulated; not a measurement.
{"formula": "SmFeO3", "space_group": "Pnma", "property": "relaxed structure and ground state", "method": {"name": "BLYP", "program": "our DFT code", "in_general": "The crystal is relaxed with density functional theory in our DFT code, a plane-wave PAW code, using BLYP, a GGA functional, with spin. DFT starts from a learned potential's guess (PET-MAD or PET-OMat) where that lies near the starting structure, and from the starting structure too where the guess goes far. A few collinear magnetic orders are tried wherever a moment survives, and the relaxation keeps the starting symmetry unless such an order lowers it. All this is at 0 K, for perfectly ordered crystals, without zero-point energy, spin–orbit coupling, a Hubbard U or long-range dispersion forces.", "caveats": ["Sm's empty 4f level may really lie below the conduction band, and narrow the gap.", "Holding 4f in the core can leave false steps in formation energy against La and Lu, which keep it in the valence. We haven't measured them in BLYP. A frozen 4f shell overstates the lanthanides' contraction. In our r²SCAN tests against measured cells, insulators' volumes were typically 2% too large with Pr or Nd and 1 to 2% too small with Dy to Tm, against 0.5% too large with Y, La or Lu.", "Our PAW files hold the 4f electrons of Sm in the core, as those of a trivalent ion, so its 4f moments and levels are left out unless a method treats that shell by name."]}, "notes": ["Sm is calculated as trivalent, with its 4f electrons held in the core, so their moment and levels are left out. Its PAW file is pslibrary's, regenerated by Quantum ESPRESSO 7.5's atomic code with an added f projector that was set by agreement with VASP.", "Holding 4f in the core can leave false steps in formation energy against La and Lu, which keep it in the valence. We haven't measured them in BLYP. A frozen 4f shell overstates the lanthanides' contraction. In our r²SCAN tests against measured cells, insulators' volumes were typically 2% too large with Pr or Nd and 1 to 2% too small with Dy to Tm, against 0.5% too large with Y, La or Lu. Sm's empty 4f level may really lie below the conduction band, and narrow the gap."], "values": {"volume_Å3_per_atom": 12.28, "density_g_per_cm3": 6.87, "formation_energy_eV_per_atom": -2.485, "band_gap_eV": 0.56, "least_direct_gap_eV": 0.56, "magnetic_order_without_4f_moments": "antiferromagnetic", "net_spin_moment_without_4f_moments_μB_per_formula_unit": 0.0, "largest_atomic_spin_moment_without_4f_moments_μB": 3.55}, "structure": {"cell": {"a": 5.773, "b": 7.806, "c": 5.452}, "sites": [["Sm", "4c", 0.0673, 0.25, 0.5168], ["Fe", "4a", 0, 0, 0], ["O", "4c", 0.4665, 0.25, 0.398], ["O", "8d", 0.1967, 0.5529, 0.3006]], "relaxed_in": "BLYP", "starting_structure": "a measured one from the Crystallography Open Database", "before_relaxation": {"space_group": "Pnma", "cell": {"a": 5.592, "b": 7.706, "c": 5.398}, "sites": [["Sm", "4c", 0.0555, 0.25, 0.5147], ["Fe", "4a", 0, 0, 0], ["O", "4c", 0.474, 0.25, 0.408], ["O", "8d", 0.199, 0.545, 0.303]]}}, "measured": ["Measured at an unlisted temperature: a = 5.592 Å, b = 7.706 Å and c = 5.398 Å (Sangaletti et al., Journal of the European Ceramic Society 21, 719, 2001; COD 1526441). The relaxed volume is 5.6% larger. In the measured cell, the relaxed fractional coordinates put every atom within 0.07 Å of its measured place."], "notes_on_the_results": {"notes": ["Relaxed SmFeO₃: space group Pnma, 20 atoms in the primitive cell, 12.28 Å³ per atom, 6.87 g/cm³", "Neighbours: Sm has 8 O at 2.33 to 2.75 Å [1 more O at 3.24 Å]. Fe has 6 O (4 at 2.04 and 2 at 2.10 Å) [FeO₆ octahedron]. O1 has 2 Fe at 2.04 Å (146° apart) and 2 Sm at 2.33 and 2.39 Å. O2 has 2 Fe at 2.04 and 2.10 Å (147° apart) and 3 Sm (1 at 2.38, 1 at 2.57 and 1 at 2.75 Å). The shortest Sm–Fe distance is 3.17 Å, Sm–Sm 3.85 Å and Fe–Fe 3.90 Å.", "Formation energy: −2.485 eV per atom, from rhombohedral Sm (space group R-3m), ferromagnetic bcc Fe (space group Im-3m) and O₂ molecules.", "Magnetism: antiferromagnetic, with no net moment. Spins are opposed in all of the Fe–Fe pairs at 3.90 Å and in all at 3.97 Å. The spins form alternating (110) layers, 2.3 Å apart. The pairs that O bridges at over 140° are Fe–O–Fe at 3.90 Å (146°) and 3.97 Å (147°), all opposed. The moments within atomic spheres, whose radii are about 0.4 of each atom's shortest bond and so grow with it, are Fe ±3.55 μB. Sm's 4f moment is left out, since its 4f electrons are held in the core.", "This is the lowest state found from 30 collinear starts. On one structure close to the final one, rougher runs with fewer k-points give the states these energies in meV per Fe, by the share of Fe–Fe pairs that are opposed: this order (all at 3.90 Å and all at 3.97 Å), −220; none at 3.90 Å and all at 3.97 Å, −126; half at 3.90 Å and half at 3.97 Å, −75; none at 3.90 Å and half at 3.97 Å, −59; parallel, 0. With each relaxed and with the full k-points, this state lies 154 meV per Fe below parallel spins. The list leaves out further states, from −46 up. In the list, the states at −126, −75, −59 and 0 are metals.", "Band gap (BLYP): 0.56 eV, direct, at the zone-boundary point k = (0, 0.5, 0.5). Here k is in the reciprocal axes of the conventional cell."]}, "run_times": {"this_calculation": ["Our DFT code, BLYP single point, 21 runs (20 atoms): from 8 s (72 k-points, light settings) to 33 s (72 k-points, spin-polarised, light settings) on 4 vCPUs, summing to 7.9 min.", "Our DFT code, BLYP single point, 19 runs (spin-polarised): from 9 s (40 atoms, 36 k-points, light settings) to 82 s (40 atoms, 40 k-points, light settings) on 16 vCPUs, summing to 9.2 min.", "Our DFT code, BLYP relaxation, 4 runs (20 atoms, spin-polarised): from 2.2 min (160 k-points, 9 steps) to 4.6 min (180 k-points, 16 steps) on 16 vCPUs, summing to 12 min.", "Our DFT code, BLYP single point with band energies, 3 runs (20 atoms, 160 k-points, spin-polarised): from 33 s (bands at 61 k-points) to 78 s (bands at 168 k-points) on 16 vCPUs (Intel Xeon), summing to 2.6 min.", "Together these used 7.0 vCPU-hours."]}}